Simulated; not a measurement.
{"formula": "Mn4FeC2", "space_group": "C2", "property": "orbital make-up of the electronic states", "method": {"name": "r²SCAN, with Löwdin's projections of the states", "program": "our DFT code", "known_error": "In our tests on 61 crystals, our DFT code and VASP agreed within 0.05 eV on a centre and 1 point on a share nine times in ten, but another choice of orbitals often changes a share by 10 to 60% of itself, and typically moves a centre by 0.1 eV, or by 0.3 for an early metal's d and 0.7 for a metal's p."}, "notes": ["Our DFT code projects the states on free atoms' orbitals, made orthogonal by Löwdin's method, and our own script averages over energy, so counts and shares are approximate.", "A shell's centre is the mean energy of the middle 80% of its filled states, over all its element's atoms, and its marks are the means around their 10% and 90% points. Its count includes its share of the bonds, so a formally empty shell has one too.", "Energies are from the Fermi level, and states are counted down to −12 eV, or −17 for C 2p. A shell may have gaps between its marks, so its centre is a mean and needn't be a level. Weight in a distant band can pull a mark far out, and the centre too.", "Densities of states are of both spins, and are converged to about 5%, except beside narrow peaks and in dips. Those at the Fermi level are averaged over about 0.1 eV, so beside a steep edge they take in its tail.", "The rest of the states lies in shells that aren't named, such as most elements' outer s, or in no orbital, as between the atoms. Most metals' empty p shells aren't projected on, so their neighbours' counts and shares take in part of that weight.", "The remaining notes are on the crystal's structure and ground state.", "r²SCAN puts the magnetic metals Cr, Fe and Co too low in energy beside many of their compounds, so one that has been made can seem unstable, most of all where that element is among its competing phases.", "r²SCAN can give a metal moments that are too large, or that the real one lacks, and can choose the wrong order.", "r²SCAN's large moments on Mn made several metals' volumes over 5% too large in our tests."], "caution": "The crystal's structure or ground state is in some doubt; see the notes after the results.", "structure": {"cell": {"a": 11.81, "b": 4.65, "c": 5.242, "beta": 97.12}, "sites": [["Mn", "2a", 0, 0, 0], ["Mn", "2b", 0, 0.1787, 0.5], ["Mn", "4c", 0.0996, 0.6738, 0.6676], ["Mn", "4c", 0.1026, 0.4977, 0.165], ["Mn", "4c", 0.2115, 0.1665, 0.5623], ["Fe", "4c", 0.2161, 0.9933, 0.0649], ["C", "4c", 0.1122, 0.2642, 0.8348], ["C", "4c", 0.1135, 0.8969, 0.3338]], "relaxed_in": "r²SCAN", "starting_structure": "a calculated one from the Materials Project"}, "values": {"filled_shells": {"Mn 3d": {"electrons_per_atom": 5.6, "centre_eV": -2.89, "lower_mark_eV": -5.4, "upper_mark_eV": -0.9}, "Fe 3d": {"electrons_per_atom": 6.6, "centre_eV": -2.84, "lower_mark_eV": -5.3, "upper_mark_eV": -0.8}, "C 2p": {"electrons_per_atom": 3.6, "centre_eV": -4.96, "lower_mark_eV": -7.0, "upper_mark_eV": -1.6}}, "states_at_the_fermi_level_per_eV_per_atom": 0.5, "mean_states_per_eV_per_atom_in_ranges_from_the_fermi_level": {"−1.5 to 0 eV": 0.69, "−0.3 to 0 eV": 0.37, "0 to 0.3 eV": 0.53, "0 to 1.5 eV": 0.73}, "shares_at_the_fermi_level_percent": {"Mn 3d": 67, "Fe 3d": 15, "C 2p": 8, "the rest": 9}, "states_at_the_fermi_level_per_eV_per_atom_of_its_element": {"Mn 3d": 0.59, "Fe 3d": 0.52, "C 2p": 0.14}}, "ground_state": {"method": "r²SCAN", "program": "our DFT code", "energy_above_hull_meV_per_atom": 104, "magnetic_order": "ferrimagnetic"}, "notes_on_the_results": {"notes": ["Within 1.5 eV of the Fermi level the density of states, per eV and atom and averaged over about 0.1 eV, is highest (1.06) at the lower end of that range. Within 1.5 eV of the Fermi level it is lowest (0.32) at −0.15 eV.", "The remaining notes are on the crystal's structure and ground state.", "A non-collinear magnetic order, of which none was calculated, is likely to be lower."]}, "run_times": {"this_property": ["Our DFT code, r²SCAN single point with density of states (14 atoms, 448 k-points, 2,925-point k-mesh for the density of states, spin-polarised): 5.1 min on 16 vCPUs (AMD EPYC)."]}}